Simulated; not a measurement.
{"formula": "Li4Sn3V5O16", "space_group": "P1", "property": "orbital make-up of the electronic states", "method": {"name": "r²SCAN+U (U = 1 eV on V), with Löwdin's projections of the states", "program": "our DFT code", "known_error": "In our tests on eleven compounds of Cr to Ni, VASP's U, which acts on other orbitals than our DFT code's, gave the d states 1 to 9 points more of the valence edge, in one made the lowest empty state another band's, and moved the d states' centre up by up to 0.4 eV and the anion's p down by up to 0.6 in the five where those were compared, while another choice of orbitals often changes a share by 10 to 60% of itself."}, "notes": ["Our DFT code projects the states on free atoms' orbitals, made orthogonal by Löwdin's method, and our own script averages over energy, so counts and shares are approximate.", "A shell's centre is the mean energy of the middle 80% of its filled states, over all its element's atoms, and its marks are the means around their 10% and 90% points. Its count includes its share of the bonds, so a formally empty shell has one too.", "What a shell has below the lowest energy that is counted, as in the 2s bands of N, O and F, is left out, so its count can be short.", "Energies are from the valence-band top, and states are counted down to −12 eV, or −17 for Sn 5s. A shell may have gaps between its marks, so its centre is a mean and needn't be a level. Weight in a distant band can pull a mark far out, and the centre too.", "The U lowers the filled states of the shell that it acts on and raises the empty ones, so these figures depend on its size.", "The shares of the highest filled and the lowest empty state are means over any states that are degenerate with them. Those within 0.3 eV can differ, since a flatter band nearby can outweigh that state.", "The rest of the states lies in shells that aren't named, such as most elements' outer s, or in no orbital, as between the atoms. Most metals' empty p shells aren't projected on, so their neighbours' counts and shares take in part of that weight.", "These states are calculated without spin–orbit coupling, which would split Sn 5p.", "The remaining notes are on the crystal's structure and ground state.", "In our tests on oxides, the gap in r²SCAN with a U missed measured ones by 0.5 eV on average, and was about as often too wide as too narrow.", "r²SCAN+U can choose the wrong magnetic order, or give one to a crystal that really has none."], "caution": "The crystal's structure or ground state is in some doubt; see the notes after the results.", "structure": {"cell": {"a": 6.006, "b": 6.053, "c": 9.565, "alpha": 89.56, "beta": 89.8, "gamma": 60.39}, "sites": [["Li", "1a", 0, 0, 0], ["Li", "1a", 0.0214, 0.9793, 0.4906], ["Li", "1a", 0.3497, 0.3, 0.5925], ["Li", "1a", 0.6931, 0.6099, 0.099], ["Sn", "1a", 0.1866, 0.6196, 0.2766], ["Sn", "1a", 0.3525, 0.8027, 0.7771], ["Sn", "1a", 0.8457, 0.8031, 0.7775], ["V", "1a", 0.2143, 0.1135, 0.2729], ["V", "1a", 0.3513, 0.2952, 0.0025], ["V", "1a", 0.6873, 0.1371, 0.2832], ["V", "1a", 0.6895, 0.6302, 0.5006], ["V", "1a", 0.8445, 0.3111, 0.7754], ["O", "1a", 0.0143, 0.9739, 0.6733], ["O", "1a", 0.0303, 0.9639, 0.1814], ["O", "1a", 0.0645, 0.4262, 0.1477], ["O", "1a", 0.1711, 0.145, 0.8887], ["O", "1a", 0.1742, 0.6515, 0.8988], ["O", "1a", 0.3448, 0.2901, 0.3901], ["O", "1a", 0.3531, 0.7991, 0.3912], ["O", "1a", 0.4873, -0.0011, 0.1568], ["O", "1a", 0.5071, 0.4267, 0.149], ["O", "1a", 0.5332, 0.9367, 0.6456], ["O", "1a", 0.5394, 0.4878, 0.6474], ["O", "1a", 0.6802, 0.6387, 0.8938], ["O", "1a", 0.6851, 0.143, 0.8903], ["O", "1a", 0.8505, 0.8062, 0.3921], ["O", "1a", 0.8707, 0.2839, 0.3797], ["O", "1a", 0.9743, 0.4891, 0.6479]], "relaxed_in": "r²SCAN+U (U = 1 eV on V)", "starting_structure": "a calculated one from the Materials Project"}, "values": {"filled_shells": {"Sn 5s": {"electrons_per_atom": 0.6, "centre_eV": -7.87, "lower_mark_eV": -8.4, "upper_mark_eV": -4.7}, "Sn 5p": {"electrons_per_atom": 0.9, "centre_eV": -5.6, "lower_mark_eV": -6.5, "upper_mark_eV": -3.8}, "V 3d": {"electrons_per_atom": 3.0, "centre_eV": -2.48, "lower_mark_eV": -5.7, "upper_mark_eV": -0.2}, "O 2p": {"electrons_per_atom": 5.1, "centre_eV": -4.01, "lower_mark_eV": -6.2, "upper_mark_eV": -2.5}}, "shares_within_0.3_eV_of_the_valence_band_top_percent": {"V 3d": 78, "O 2p": 19, "Sn 5p": 1, "Sn 5s": 1, "the rest": 2}, "shares_within_0.3_eV_of_the_conduction_band_bottom_percent": {"V 3d": 81, "O 2p": 17, "the rest": 2}, "shares_of_the_highest_filled_state_percent": {"V 3d": 75, "O 2p": 22, "Sn 5p": 2, "the rest": 1}, "shares_of_the_lowest_empty_state_percent": {"V 3d": 81, "O 2p": 16, "the rest": 2}, "other_spins_edge_below_the_valence_band_top_eV": 2.21, "other_spins_edge_above_the_conduction_band_bottom_eV": 0.92, "top_and_bottom_have_opposite_spins": false}, "ground_state": {"method": "r²SCAN+U", "program": "our DFT code", "energy_above_hull_meV_per_atom": 60, "magnetic_order": "ferromagnetic", "kind_of_order_is_decided_in_this_method": false}, "notes_on_the_results": {"notes": ["The remaining notes are on the crystal's structure and ground state.", "The magnetic order is undecided, since the lowest states are too close to rank with confidence.", "The gap depends on the order: in r²SCAN+U and on the same k-points, another state, with opposed spins and no net moment, has a gap that is 0.06 eV wider.", "The electrons with a U may settle in several states, and this is the lowest that a search found in this cell."]}, "run_times": {"this_property": ["Our DFT code, r²SCAN+U single point with density of states (28 atoms, 108 k-points, 726-point k-mesh for the density of states, spin-polarised): 16 min on 16 vCPUs (Intel Xeon)."]}}